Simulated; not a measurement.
{"formula": "Zn2Sn2SbAs3", "space_group": "C2", "property": "surface energy and band edges", "of": {"face": "(0 0 1)", "terminations": ["Sb, with Zn at 0.71 Å beneath it as cut", "Zn, with As at 0.51 Å beneath it as cut"]}, "method": {"name": "r²SCAN+rVV10 on a slab, with HSE06 for the band edges that are marked so", "program": "dft", "known_error": "We haven't tested such a face's values against measurement."}, "notes": ["The surface stress is rough: in our test on one face of a metal, it went from 0.8 to 1.9 N/m with the mesh and the thickness.", "The cut breaks 5.0 Zn–As (2.47 Å), 2.5 Sn–Sb (2.78 Å) and 2.5 Zn–Sb (2.61 Å) bonds per nm², for the two new faces together.", "The slab's two sides differ, so its energy and stress are their means, and any pair of numbers is in the order of the terminations.", "The slab is bare and stoichiometric. A learned potential (PET-OMat) chose its cut and starting positions, from which r²SCAN+rVV10 relaxed it, with its middle held. A reconstruction may have been missed.", "The remaining notes are on the crystal's structure and ground state.", "The ground state's two gaps alone don't show whether spin–orbit coupling has inverted the bands.", "With spin–orbit coupling a gap in r²SCAN+rVV10 is usually too narrow, unless the bands are inverted, so it needn't be nearer the real one than the gap without."], "caution": "Some of these results are doubtful; see the notes after them.", "values": {"mean_surface_energy_J_per_m2": 0.82, "ionisation_energy_eV": null, "electron_affinity_eV": null, "mean_tensile_surface_stress_averaged_over_directions_N_per_m": 1.4, "outer_atoms_move_out_from_slab_middle_A": [{"Sb": -0.01}, {"Zn": -0.93}]}, "structure": {"cell": {"a": 13.328, "b": 5.943, "c": 5.956, "beta": 116.46}, "sites": [["Zn", "4c", 0.1314, 0, 0.8672], ["Sn", "4c", 0.1276, 0.4761, 0.3874], ["Sb", "2a", 0, 0.7682, 0], ["As", "2b", 0, 0.2106, 0.5], ["As", "4c", 0.2498, 0.7372, 0.7707]], "relaxed_in": "r²SCAN+rVV10", "starting_structure": "a calculated one from the Open Quantum Materials Database", "slab": {"atoms": 32, "thickness_A": 21.3, "surface_cell": {"a": 5.94, "b": 7.3, "gamma": 114.0}}}, "ground_state": {"method": "r²SCAN+rVV10", "program": "dft", "energy_above_hull_meV_per_atom": 14, "magnetic_order": "none"}, "notes_on_the_results": {"notes": ["Once relaxed, the slab seems to have an electric field inside, which tilts its levels from one face to the other. So its levels are unreliable, and aren't given as values.", "Relaxing moves Zn atoms by up to 1.0 Å, so the values are of a face that has rearranged, and may no longer end as it was cut.", "The slab has no gap, because its faces have states of their own or charge passes between them. Moments or a larger reconstruction could open a gap and lower the energy.", "The values leave out spin–orbit coupling, which takes the crystal's gap from 0.17 to 0.06 eV, and can move both band edges. If it inverts the bands, the real face may have states that cross the gap.", "Another cut of this face gives 0.75 J/m², as the mean of its two sides.", "Another cut of this face gives 0.73 J/m².", "The remaining notes are on the crystal's structure and ground state.", "In r²SCAN+rVV10, a gap as narrow as this crystal's is often half the real one, or less."]}, "run_times": {"this_property": ["The learned potential PET-OMat, first guess at the structure, which DFT may not use (8 atoms): 7 s on 4 vCPUs (Intel Xeon).", "The learned potential PET-OMat, screening and relaxations of candidate slabs, 4 runs (at most 128 atoms): from 42 s (1 face) to 4.9 min (15 faces) on 16 vCPUs (AMD EPYC), summing to 8.0 min.", "r²SCAN+rVV10 single point, 31 runs: from 24 s (24 atoms, 12 k-points, cell with vacuum) to 4.0 min (64 atoms, 40 k-points, cell with vacuum) on 16 vCPUs, summing to 52 min.", "r²SCAN+rVV10 single point, 7 runs: from 21 s (8 atoms, 150 k-points) to 3.4 min (8 atoms, 1,040 k-points) on 4 vCPUs (Intel Xeon), summing to 7.1 min.", "r²SCAN+rVV10 single point, 4 runs: from 4 s (16 atoms, 90 k-points) to 7 s (32 atoms, 100 k-points, cell with vacuum) on one H100 GPU, summing to 22 s.", "r²SCAN+rVV10 relaxation in a fixed cell (24 atoms, 16 k-points, cell with vacuum, 10 steps): 7 s on one H100 GPU.", "r²SCAN+rVV10 relaxation in a fixed cell, 13 runs (cell with vacuum): from 34 s (24 atoms, 16 k-points, 5 steps) to 6.5 min (48 atoms, 8 k-points, 17 steps) on 16 vCPUs, summing to 36 min.", "HSE06 single point with band energies, 2 runs (8 atoms, 75 k-points): 35 s (bands at 3 k-points) and 45 s (bands at 5 k-points) on 16 vCPUs.", "r²SCAN+rVV10 single point with band energies, 2 runs (8 atoms, bands at 1 k-point): 14 s (75 k-points) and 17 s (5×5×5 k-mesh) on 4 vCPUs (AMD EPYC).", "r²SCAN+rVV10 single point with band energies, 4 runs (64 atoms, cell with vacuum): from 3.5 min (15 k-points, bands at 18 k-points) to 4.5 min (15 k-points, bands at 22 k-points) on 16 vCPUs (AMD EPYC), summing to 16 min.", "HSE06 single point, 2 runs (24 atoms, 12 k-points, cell with vacuum): 20 to 23 min each on 16 vCPUs (AMD EPYC).", "HSE06 single point, 4 runs (48 atoms, 6 k-points, cell with vacuum): 30 to 52 min each on 32 vCPUs (AMD EPYC), summing to 2.5 h.", "Together these used 121 vCPU-hours and 29 s of an H100.", "These runs were for 8 cuts of its faces together."]}}